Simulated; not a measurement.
{"defect": "a vacancy of O", "place": "4.1 Å from the electrode's outer plane at interface 1, in the monoclinic HfO₂", "stack": "monoclinic HfO₂(010) between TiN(001) electrodes with 7.5 more O per nm²", "series": ["A vacancy of O (3-fold in the interior), in a stack of monoclinic HfO₂(010) between TiN(001) electrodes with 7.5 more O per nm², by its depth"], "model": "The clean cell has 304 atoms and an area of 107 Å², with sides of 10.6 and 10.7 Å. It repeats the electrode and the oxide with no vacuum, so it's a shorted capacitor with two interfaces, whose outer planes of metal are 21.9 Å apart. The electrode is 5 atomic planes of rock-salt TiN(001). It's strained by +2.5% and −3.0% in the plane, to fit the oxide, which has r²SCAN's lattice. The oxide has 8 O atoms beyond its formula for each interface. From interface 1 to 2, its planes of 8 cations have 16, 16, 16, 16, 16, 16, 16 and 16 O atoms before, between and after them. The learned potential PET-MAD annealed its faces from 2200 K, with springs that kept the electrode whole and the layers from mixing. r²SCAN took the lowest of 3 such stacks, tried 14 local disturbances on it (none of the last round lowered it by over 0.06 eV), and relaxed its atoms and period. It is one model, and a real interface has many structures.", "method": "Plane-wave PAW DFT, with waves that fade out about a cutoff of 510 eV and end at 561, a shifted 2×2×1 k-mesh and 0.2 eV of Gaussian smearing, extrapolated to none. The meta-GGA r²SCAN and the screened hybrid HSE06 each relaxed all the atoms, and the meta-GGA LAK is a single point on r²SCAN's structures. Each functional's last run had a search for lower electronic states, and a free spin unless a note says otherwise. A hybrid gives the oxide the widest gap of these, and is the least suited to the metal. The learned potential PET-MAD relaxed 9 starts at this site. r²SCAN relaxed 1 of the resulting forms and the unrelaxed site, and then the lowest with its ions moved as for a higher and a lower charge. HSE06 began from r²SCAN's lowest, from any near rival of another charge, from the unrelaxed site, and with those moves if a level lay near the Fermi level. Before r²SCAN's lowest form was chosen, another learned potential relaxed 64 distortions of the best so far, which gave no new form to try. The lattice is the clean stack's. Every formation energy includes r²SCAN's step to a 4×4×1 mesh, which is −0.11 eV. The oxide's band edges are its bulk's in the same functional, lined up by the potential at its inner atoms. The cell is neutral, so any charge on the defect comes from the electrodes, whose Fermi level sets it. Every value is for this cell's 9.4 × 10¹³ defects per cm², with no correction to a lone defect. Inside the oxide that density favours smaller charges, lowers a positive defect's levels and raises a negative one's. No value has vibrations or temperature.", "known_errors": "Against 10 measured barriers for electrons, in stacks with stoichiometric interfaces, HSE06 was 1.34 eV off on average (42% of their size), mostly too low. That failed our check, as it did no better between like cases than predicting no change. Against 8 measured barriers for electrons, in stacks with oxidised interfaces, HSE06 was 0.80 eV off on average (25% of their size), mostly too low. That failed our check, as it did no better between like cases than predicting no change. A defect's shift of the barrier had the measured sign in 9 of 9 cases in HSE06, as a median over sites, though 7 of those medians were under 0.1 eV. No formation energy or size of a shift was checked. Where this model's barriers differ from a real gate's, a defect inside the oxide can take another charge there, and its energy differs by about its charge times that. In r²SCAN, doubling the cell's area (at one k-point) lowered the formation energies of charged defects inside the oxide by 0.07 to 0.21 eV in HfO₂ (four cases, averaging 3.5% of their mean size) and by 0.4 to 0.5 eV in SiO₂ (three, 23%). It moved two in amorphous Al₂O₃ by −0.1 and +0.7 eV, the second of which had rebuilt the small cell's glass, and two at an interface by up to 0.06 eV. A harder search, from other random starts, agreed within 0.02 eV in 22 of 23 sampled cases, and lowered one O vacancy in a glass by 1.4 eV (23%). Both used only PET-MAD. Further starts from another learned potential lowered 5 of 50 cases by over 0.1 eV, by a median of 0.4 eV (19%) and up to 4.8, and the method says whether this case had those. No search annealed, so a lower form can still be missed, above all in a glass.", "notes": ["In every relaxation with r²SCAN the vacancy hopped or its surroundings rebonded, so those values are of what it became. The place, bonds and peaks given are the first site's, and it may now lie several Å from there.", "In r²SCAN O291 has left its site, 1.6 Å from the electrode's outer plane at interface 1, for a place 2.7 Å away and 4.2 Å from the electrode's outer plane at interface 1, in the monoclinic HfO₂. So the values are of the defect together with that rearrangement.", "The values in HSE06 are of another structure than r²SCAN's lowest, which doesn't have the same rearrangement.", "The functionals give it different charges, as the electrode's gain shows, and so different shifts.", "It's only metastable here: a relaxation in which the vacancy hopped or its surroundings rebonded gave a lower formation energy, of about 1.76 eV in HSE06.", "In r²SCAN the bonding also changed over 5 Å from the defect (N89–Ti119), which is particular to this model, and the bands' shifts include that dipole."], "conventions": "A formation energy exchanges atoms with O₂ molecules. Edges and peaks count from the Fermi level, and the near atoms' places from the defect, with z rising through the oxide from interface 1 to 2. The barrier runs from the Fermi level to the oxide's conduction edge, and HSE06's is for its own relaxed stack. The bands' shift fades towards a far electrode because the two are shorted. The barrier's shift follows that of the bands back to the nearer interface, and a positive one raises the electrode's effective work function. A peak is one in the density of Kohn–Sham states on the oxide's atoms near the defect, between −5 and +2.8 eV, and isn't a charge transition level. An orbital of both spins that lay wholly on those atoms would count as two states. The energy of moving this site's O atom elsewhere is the vacancy's formation energy plus that of the O in its new place, in a separate cell with r²SCAN's structure, so the two don't interact. A negative scavenging energy means that the electrode's interior would take it. An O that is added at the interface often takes another's site and pushes that one along it or into the oxide, so its energy depends on this model's structure.", "the_site_in_the_clean_stack_in_r²SCAN": [{"atom": "O139", "bonds_angstrom": ["Hf 2.05", "Hf 2.06", "Hf 2.08"], "bader_charge": -1.34}], "formation_energy_eV": {"HSE06": 5.85, "LAK": 1.87, "r²SCAN": 1.95}, "scavenging_energies_eV": {"on an inner site of the electrode's N, which is pushed towards the interface or into it": {"HSE06": 5.28, "LAK": 1.3, "r²SCAN": 1.26}, "in a vacancy of N that the electrode already has": {"HSE06": 1.11, "LAK": -3.31, "r²SCAN": -3.23}}, "moving_its_O_to_the_nearer_interface_eV": {"HSE06": 3.58, "LAK": -0.38, "r²SCAN": -0.35}, "electron_barrier_of_the_clean_interface_eV": {"HSE06": 2.16, "LAK": 2.04, "r²SCAN": 1.93}, "shift_of_that_barrier_eV": {"HSE06": -0.26}, "agreement_of_the_functionals": {"formation_energy": "the same sign in all, with a spread of 3.98 eV, or 123% of its mean size"}, "relaxed_structure": {"HSE06": {"bonds_angstrom": {"Hf131": {"O291": 1.99, "O121": 2.01, "O294": 2.02, "O148": 2.1, "O143": 2.1}, "Hf135": {"O127": 1.97, "O145": 2.01, "O152": 2.06, "O142": 2.1, "O124": 2.11}, "Hf155": {"O163": 2.05, "O145": 2.07, "O151": 2.08, "O171": 2.11, "O141": 2.14, "O167": 2.16}}, "distances_across_the_vacancy_angstrom": {"Hf135–Hf155": {"now": 3.54, "clean": 3.3}, "Hf131–Hf135": {"now": 3.57, "clean": 3.49}, "Hf131–Hf155": {"now": 4.0, "clean": 3.86}}, "new_bonds_between_host_atoms_angstrom": {"N99–Ti103": 2.67}, "largest_move_of_a_host_atom_angstrom": {"within 5 Å": 0.27, "beyond": 0.19}, "near_atoms_angstrom": {"Hf131": [-0.18, -1.83, -1.03], "Hf135": [1.6, 1.24, -0.73], "Hf155": [-1.16, 1.14, 1.47], "O145": [0.3, 2.21, 0.46], "O291": [-0.4, -0.4, -2.4], "O151": [-2.52, -0.11, 0.52], "O152": [2.57, -0.06, 0.54], "O163": [-1.06, -0.64, 2.48], "O148": [1.19, -2.55, 0.38], "O143": [-1.41, -2.72, 0.43], "O127": [1.82, 0.43, -2.51], "O141": [-2.36, 2.4, 0.22], "Hf160": [2.47, -1.72, 1.81], "O167": [0.14, 2.0, 2.96], "O121": [-1.89, -2.35, -1.96], "O295": [-1.3, 2.46, -2.4], "O175": [1.54, -0.63, 3.29], "O142": [2.97, 2.42, 0.35], "O294": [0.82, -3.14, -2.18], "O124": [1.79, 2.87, -2.07], "O171": [-2.51, 1.95, 2.88]}}, "r²SCAN": {"bonds_angstrom": {"Hf131": {"O121": 1.99, "O291": 2.03, "O148": 2.08, "O127": 2.12, "O294": 2.13, "O143": 2.17}, "Hf135": {"O145": 2.02, "O291": 2.08, "O152": 2.08, "O124": 2.09, "O127": 2.12, "O142": 2.19}, "Hf155": {"O291": 2.03, "O163": 2.08, "O151": 2.09, "O141": 2.15, "O167": 2.15, "O145": 2.18, "O171": 2.23}}, "distances_across_the_vacancy_angstrom": {"Hf135–Hf155": {"now": 3.29, "clean": 3.3}, "Hf131–Hf135": {"now": 3.25, "clean": 3.49}, "Hf131–Hf155": {"now": 3.89, "clean": 3.85}}, "new_bonds_between_host_atoms_angstrom": {"N89–Ti119": 2.59, "N99–Ti103": 2.37, "N100–Ti103": 2.42, "O127–Hf131": 2.12, "Hf135–O291": 2.08, "Hf155–O291": 2.03}, "broken_bonds_angstrom": {"Ti103–O291": 4.5, "Ti119–O127": 3.42, "Ti120–O291": 4.38}, "largest_move_of_a_host_atom_angstrom": {"within 5 Å": 2.75, "beyond": 0.35}}}, "electrons": {"HSE06": {"oxide_edges_nearest_the_defect_in_the_clean_stack_eV": {"valence": -3.52, "conduction": 2.16}, "those_edges_as_the_layer_of_defects_shifts_them_eV": {"valence": -3.68, "conduction": 2.0}, "peaks_that_it_adds_in_that_gap": [{"eV": -0.71, "state": "filled", "states_on_the_near_atoms": 0.8, "mostly_on": ["Hf131", "Hf135", "Hf155"]}, {"eV": 1.38, "state": "empty", "states_on_the_near_atoms": 0.7, "mostly_on": ["Hf135", "Hf131", "Hf155"]}], "bader_electrons_gained_by_the_electrode": 0.42, "bader_charges": {"Hf131": 2.42, "Hf135": 2.48, "Hf155": 2.69}, "their_changes_from_the_clean_stack": {"Hf131": -0.32, "Hf135": -0.25, "Hf155": -0.1}, "spin_on_the_near_atoms_muB": 0.83, "shift_of_the_oxide's_bands_eV_by_distance_from_that_interface": {"5 Å": -0.16, "9 Å": -0.18, "12 Å": -0.15, "15 Å": -0.1, "18 Å": -0.08}}, "LAK": {"oxide_edges_nearest_the_defect_in_the_clean_stack_eV": {"valence": -2.76, "conduction": 2.04}, "those_edges_as_the_layer_of_defects_shifts_them_eV": {"valence": -2.75, "conduction": 2.06}, "peaks_that_it_adds_in_that_gap": "none found", "bader_electrons_gained_by_the_electrode": 1.04, "bader_charges": {"Hf131": 2.75, "Hf135": 2.73, "Hf155": 2.79}, "their_changes_from_the_clean_stack": {"Hf131": 0.01, "Hf135": 0.0, "Hf155": 0.0}, "spin_on_the_near_atoms_muB": 0.0, "shift_of_the_oxide's_bands_eV_by_distance_from_that_interface": {"5 Å": 0.02, "9 Å": 0.02, "12 Å": 0.01, "15 Å": -0.01, "18 Å": -0.02}}, "r²SCAN": {"oxide_edges_nearest_the_defect_in_the_clean_stack_eV": {"valence": -2.65, "conduction": 1.93}, "those_edges_as_the_layer_of_defects_shifts_them_eV": {"valence": -2.64, "conduction": 1.94}, "peaks_that_it_adds_in_that_gap": "none found", "bader_electrons_gained_by_the_electrode": 1.0, "bader_charges": {"Hf131": 2.7, "Hf135": 2.68, "Hf155": 2.74}, "their_changes_from_the_clean_stack": {"Hf131": 0.01, "Hf135": 0.0, "Hf155": 0.0}, "spin_on_the_near_atoms_muB": 0.0, "shift_of_the_oxide's_bands_eV_by_distance_from_that_interface": {"5 Å": 0.01, "9 Å": 0.01, "12 Å": 0.01, "15 Å": -0.01, "18 Å": -0.02}}}, "run_times": ["search of the defect's forms with the learned potential PET-MAD, 5 runs (303 to 305 atoms): 111 to 719 s each on 16 vCPUs (AMD EPYC, Intel Xeon).", "relaxation with r²SCAN, 20 runs (303 to 305 atoms): 142 to 1,167 s each on 16 vCPUs (AMD EPYC, Intel Xeon).", "single point with r²SCAN, 12 runs (303 to 305 atoms): 286 to 1,407 s each on 32 vCPUs (AMD EPYC).", "relaxation with r²SCAN, 4 runs (303 atoms): 592 to 2,071 s each on 32 vCPUs (AMD EPYC, Intel Xeon).", "relaxations with a learned potential, and not DFT, 5 runs (303 to 305 atoms): 11 to 15 s each on one shared H100.", "single point with HSE06, 7 runs (303 to 305 atoms): 528 to 1,421 s each on one H200.", "relaxation with HSE06, 3 runs (303 to 304 atoms): 57 to 476 s each on one H200.", "single point with LAK, 6 runs (303 to 305 atoms): 719 to 1,448 s each on 32 vCPUs (AMD EPYC, Intel Xeon).", "survey of an interstitial's places with the learned potential PET-MAD, 2 runs (305 atoms): 151 to 226 s each on 16 vCPUs (Intel Xeon).", "single point with PBEsol, 5 runs (303 to 305 atoms): 434 to 1,113 s each on 32 vCPUs (AMD EPYC, Intel Xeon)."]}